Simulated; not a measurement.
{"formula": "Rb4Ge(P2S6)2", "space_group": "C2/c", "property": "relaxed structure and ground state", "method": {"name": "HSEsol", "program": "dft", "in_general": "The crystal is relaxed with density functional theory in a plane-wave PAW code, using HSEsol, a hybrid of PBEsol with a quarter of exact exchange at short range, with spin. DFT starts from a learned potential's guess (PET-MAD or PET-OMat) where that lies near the starting structure, and from the starting structure too where the guess goes far. A few collinear magnetic orders are tried wherever a moment survives, and the relaxation keeps the starting symmetry unless such an order lowers it. All this is at 0 K, for perfectly ordered crystals, without zero-point energy, spin–orbit coupling, a Hubbard U or long-range dispersion forces. Here r²SCAN relaxes each crystal first and searches its magnetic orders. HSEsol then relaxes it again on a coarser k-mesh, and its energy is corrected to the usual mesh by the change that r²SCAN shows between the two. In HSE06, where we tested it, that leaves an error of about 2 meV per atom in an insulator, and up to 20 in a metal. Where both functionals give a crystal no moments and a gap of over 0.15 eV, and r²SCAN shows that the coarser mesh displaces its structure, that is corrected in the same way.", "caveats": ["HSEsol keeps HSE06's screening length, which HSE06's authors chose partly by its agreement with 13 solids' measured band gaps, and this crystal may have been among them."]}, "structure": {"cell": {"a": 12.358, "b": 8.127, "c": 23.597, "beta": 100.92}, "sites": [["Rb", "8f", 0.0943, 0.0714, 0.1839], ["Rb", "8f", 0.189, 0.4817, 0.5468], ["Ge", "4e", 0, 0.5275, 0.25], ["P", "8f", 0.0922, 0.3026, 0.8717], ["P", "8f", 0.1447, 0.4344, 0.383], ["S", "8f", 0.0401, 0.3072, 0.4186], ["S", "8f", 0.0652, 0.341, 0.6818], ["S", "8f", 0.0699, 0.219, 0.9462], ["S", "8f", 0.1384, 0.3698, 0.2938], ["S", "8f", 0.1864, 0.1791, 0.8274], ["S", "8f", 0.1996, 0.0726, 0.5788]], "relaxed_in": "HSEsol", "starting_structure": "a measured one from the Crystallography Open Database", "before_relaxation": {"space_group": "C2/c", "cell": {"a": 12.322, "b": 8.046, "c": 23.574, "beta": 100.62}, "sites": [["Rb", "8f", 0.0935, 0.0725, 0.1861], ["Rb", "8f", 0.1882, 0.4802, 0.5482], ["Ge", "4e", 0, 0.5259, 0.25], ["P", "8f", 0.0905, 0.2996, 0.8719], ["P", "8f", 0.146, 0.4361, 0.3837], ["S", "8f", 0.0431, 0.303, 0.4194], ["S", "8f", 0.0674, 0.343, 0.6817], ["S", "8f", 0.0683, 0.2154, 0.9465], ["S", "8f", 0.1393, 0.3682, 0.2941], ["S", "8f", 0.1826, 0.1726, 0.8266], ["S", "8f", 0.1983, 0.0642, 0.5784]]}}, "values": {"volume_Å3_per_atom": 27.7, "density_g_per_cm3": 2.64, "formation_energy_eV_per_atom": -0.761, "band_gap_eV": 3.26, "least_direct_gap_eV": 3.31, "magnetic_order": "none"}, "measured": ["Measured at an unlisted temperature: a = 12.322 Å, b = 8.046 Å, c = 23.574 Å and β = 100.62° (Morris et al., Journal of the American Chemical Society, 2012; COD 4119039). The relaxed volume is 1.3% larger. In the measured cell, the relaxed fractional coordinates put every atom within 0.07 Å of its measured place."], "notes_on_the_results": {"notes": ["Relaxed Rb₄Ge(P₂S₆)₂: space group C2/c, 42 atoms in the primitive cell, 27.70 Å³ per atom, 2.64 g/cm³", "Neighbours: Rb1 and Rb2 have 10 S at 3.23 to 4.09 Å [more S from 4.79 Å]. Ge has 4 S (2 at 2.21 and 2 at 2.23 Å) [GeS₄ tetrahedron, angles 105 to 122°]. P1 and P2 have 3 S at 1.95 to 2.16 Å and 1 P at 2.23 Å. S1 has 1 P at 1.96 Å and 4 Rb (3 at 3.28 to 3.54 and 1 at 4.04 Å). S2 has 1 P at 2.13 Å, 1 Ge at 2.21 Å (P–S–Ge 95°) and 2 Rb at 3.37 and 3.96 Å. S3 and S6 have 1 P at 1.95 to 1.97 Å and 3 Rb at 3.23 to 3.88 Å. S4 has 1 P at 2.16 Å, 1 Ge at 2.23 Å (P–S–Ge 101°) and 3 Rb (1 at 3.52, 1 at 3.63 and 1 at 3.87 Å). S5 has 1 P at 1.98 Å and 4 Rb (2 at 3.44 to 3.47 and 2 at 3.93 to 3.99 Å). The shortest Rb–P distance is 3.82 Å.", "Formation energy: −0.761 eV per atom, from bcc Rb (space group Im-3m), Ge (space group Fd-3m), black P (space group Cmce; measured enthalpies usually start from red P or else from white P, which lies higher) and orthorhombic S₈ (space group Fddd).", "Magnetism: no moments.", "r²SCAN had relaxed the crystal to 28.48 Å³ per atom.", "Band gap (HSEsol): 3.26 eV, indirect, from a point near k = (0.47, 0, −0.55) to a point near k = (0, 0.2, 0). The least direct gap is 3.31 eV, at Γ. On this structure r²SCAN's gap is 2.60 eV, and its least direct gap is 2.64 eV. Here k is in the reciprocal axes of the conventional cell."]}, "run_times": {"this_calculation": ["The learned potential PET-MAD, first guess at the structure, which DFT may not use (42 atoms): 11 s on 4 vCPUs (Intel Xeon).", "r²SCAN single point, 3 runs (42 atoms): from 11 s (9 k-points, spin-polarised) to 73 s (36 k-points) on 16 vCPUs, summing to 1.7 min.", "r²SCAN single point (42 atoms, 9 k-points): 14 s on 4 vCPUs (AMD EPYC).", "r²SCAN relaxation (42 atoms, 9 k-points, 7 steps): 23 s on 16 vCPUs (AMD EPYC).", "HSEsol relaxation (42 atoms, 9 k-points, 6 steps): 10 min on 32 vCPUs (AMD EPYC).", "r²SCAN single point with band energies, 3 runs (42 atoms, 9 k-points): from 47 s (bands at 41 k-points) to 56 s (bands at 15 k-points) on 16 vCPUs (AMD EPYC), summing to 2.6 min.", "HSEsol single point with band energies (42 atoms, 9 k-points, bands at 3 k-points): 5.4 min on 32 vCPUs (AMD EPYC).", "Together these used 9.5 vCPU-hours."]}}